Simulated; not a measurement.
{"formula": "Bi6O7Cl3F", "space_group": "Pnma", "property": "relaxed structure and formation energy", "method": {"name": "r²SCAN", "program": "dft", "known_error": "On oxides and halides in our tests, it missed measured formation enthalpies by 0.07 eV per atom and volumes by 1% on average. Its competing phases and elements may have used any of our builds. Put on one zero, their energies agreed within 0.13 meV per atom in nine of ten, but about one magnetic run in fifty ended in another state."}, "notes": ["The values with spin–orbit coupling rest on a further run, with no atom moved. All the others leave it out. In our tests on four compounds of Pb, formation energies lay 0.12 eV per atom below measured enthalpies on average without the coupling, and 0.03 below with it.", "The hull is built from a list of measured and predicted phases of these elements, in the same method. Most of those were relaxed by a learned potential and then loosely by DFT, which in a few left the potential's cell as it was.", "Without spin–orbit coupling, which lowers free atoms of Tl, Pb, Bi and Po, the cohesive energy is too high.", "A label such as Bi1 counts that element's sites, in the structure's order.", "Our list of phases has no other structure of this formula, so none was compared.", "With spin–orbit coupling a gap in r²SCAN is usually too narrow, so it needn't be nearer the real one than the gap without."], "caution": "Some of these results are doubtful; see the notes after them.", "structure": {"cell": {"a": 20.446, "b": 3.83, "c": 15.466}, "sites": [["Bi", "4c", 0.0557, 0.25, 0.0621], ["Bi", "4c", 0.0788, 0.25, 0.7716], ["Bi", "4c", 0.0985, 0.25, 0.3429], ["Bi", "4c", 0.2581, 0.25, 0.9109], ["Bi", "4c", 0.2701, 0.25, 0.213], ["Bi", "4c", 0.4374, 0.25, 0.0618], ["O", "4c", 0.0308, 0.25, 0.6487], ["O", "4c", 0.0426, 0.25, 0.464], ["O", "4c", 0.2133, 0.25, 0.344], ["O", "4c", 0.2055, 0.25, 0.7822], ["O", "4c", 0.367, 0.25, 0.9026], ["O", "4c", 0.3775, 0.25, 0.2153], ["O", "4c", 0.5003, 0.25, 0.5605], ["Cl", "4c", 0.1945, 0.25, 0.5614], ["Cl", "4c", 0.357, 0.25, 0.6859], ["Cl", "4c", 0.3626, 0.25, 0.4414], ["F", "4c", 0.0033, 0.25, 0.1961]], "relaxed_in": "r²SCAN", "before_relaxation": {"source": "a measured one from the Crystallography Open Database", "space_group": "Pnma", "cell": {"a": 20.105, "b": 3.892, "c": 15.432}, "sites": [["Bi", "4c", 0.0567, 0.25, 0.0636], ["Bi", "4c", 0.0689, 0.25, 0.7828], ["Bi", "4c", 0.0923, 0.25, 0.3388], ["Bi", "4c", 0.2593, 0.25, 0.91], ["Bi", "4c", 0.2693, 0.25, 0.2152], ["Bi", "4c", 0.4314, 0.25, 0.0478], ["O", "4c", 0.0171, 0.25, 0.6569], ["O", "4c", 0.0419, 0.25, 0.4681], ["O", "4c", 0.2092, 0.25, 0.3484], ["O", "4c", 0.2086, 0.25, 0.7833], ["O", "4c", 0.3717, 0.25, 0.9056], ["O", "4c", 0.3782, 0.25, 0.2138], ["O", "4c", 0.4969, 0.25, 0.5604], ["Cl", "4c", 0.1824, 0.25, 0.5631], ["Cl", "4c", 0.3582, 0.25, 0.6871], ["Cl", "4c", 0.361, 0.25, 0.4383], ["F", "4c", 0.0032, 0.25, 0.19]]}}, "values": {"formation_energy_eV_per_atom": -1.499, "energy_above_hull_meV_per_atom": 0, "cohesive_energy_eV_per_atom": 3.76, "band_gap_eV": 3.31, "gap_is_direct": false, "least_direct_gap_eV": 3.38, "density_g_per_cm3": 8.18, "volume_Å3_per_atom": 17.81, "magnetic_order": "none", "formation_energy_with_spin_orbit_eV_per_atom": -1.335, "band_gap_with_spin_orbit_eV": 2.81, "least_direct_gap_with_spin_orbit_eV": 2.89, "dimensions_of_bonding": 3, "is_polar": false, "nearest_neighbours_Å": {"Bi–O": 2.14, "Bi–F": 2.33, "Bi–Cl": 3.11}, "neighbours": {"Bi1": "3 O (1 at 2.21 and 2 at 2.23 Å), 1 F at 2.33 Å and 4 Cl (2 at 3.15 and 2 at 3.24 Å)", "Bi2": "4 O (1 at 2.14, 2 at 2.29 and 1 at 2.60 Å), 2 F at 2.60 Å and 2 Cl at 3.46 Å [1 more O at 3.05 Å]", "Bi3": "4 O (1 at 2.19, 2 at 2.24 and 1 at 2.35 Å) and 2 Cl at 3.22 Å [2 more O at 3.27 Å]", "Bi4 and Bi5": "4 O at 2.20 to 2.34 Å and 4 Cl at 3.11 to 3.25 Å", "Bi6": "7 O at 2.19 to 2.85 Å and 2 Cl at 3.31 Å", "O1": "3 Bi (1 at 2.14 and 2 at 2.43 Å)", "O2": "4 Bi (2 at 2.19 and 2 at 2.47 Å, the nearest two 111° apart)", "O3": "4 Bi (2 at 2.25, 1 at 2.34 and 1 at 2.35 Å)", "O4 and O6": "4 Bi (3 at 2.20 to 2.29 and 1 at 2.60 to 2.67 Å)", "O5": "4 Bi (1 at 2.23, 2 at 2.24 and 1 at 2.85 Å)", "O7": "3 Bi (1 at 2.21 and 2 at 2.23 Å)", "Cl1": "6 Bi (2 at 3.11, 2 at 3.17 and 2 at 3.31 Å)", "Cl2 and Cl3": "6 Bi at 3.15 to 3.46 Å", "F": "3 Bi (1 at 2.33 and 2 at 2.60 Å)"}, "shortest_distances_of_other_pairs_Å": {"Bi–Bi": 3.54}, "lowest_mixture_of_other_formulas": [{"formula": "Bi4O5Cl2", "space_group": "P2_1", "share_of_atoms": 0.647, "formation_energy_eV_per_atom": -1.378, "structure_is_by_analogy": true}, {"formula": "BiOCl", "space_group": "P4/nmm", "share_of_atoms": 0.176, "formation_energy_eV_per_atom": -1.415, "structure_is_from": "the Materials Project"}, {"formula": "BiOF", "space_group": "P4/nmm", "share_of_atoms": 0.176, "formation_energy_eV_per_atom": -1.944, "structure_is_from": "the Materials Project"}], "energy_above_that_mixture_meV_per_atom": -15}, "measured": ["Measured at an unlisted temperature: a = 20.105 Å, b = 3.892 Å and c = 15.432 Å (Hopfgarten, Acta Crystallographica B 31, 1087, 1975; COD 2106519). The relaxed volume is 0.3% larger. In the measured cell, the relaxed fractional coordinates put the farthest atom 0.30 Å from its measured place. One Bi atom's 3 nearest O in the measured crystal lie at a mean of 2.37 Å, and in the relaxed one the same atoms lie at a mean of 2.24 Å. One Bi atom's 2 nearest F in the measured crystal lie at a mean of 2.46 Å, and in the relaxed one the same atoms lie at a mean of 2.60 Å. Either the calculation or the measurement may be at fault, since published coordinates are often much less sure than the cell.", "Measured: density 8.27 g/cm³ (single crystal).", "Measured: volume 17.76 Å³/atom (diffraction)."], "notes_on_the_results": {"notes": ["DFT reaches this structure both by itself and after a learned potential has taken the relaxation's first steps. No distortion of lower symmetry was looked for, except any that an order of spins or orbitals brings, so the crystal may be unstable against one.", "Through its 3 to 7 O, 2 to 4 Cl and 0 to 2 F, each Bi shares faces with 1 to 4 Bi, edges with 5 to 7 Bi, and corners with 5 to 10 Bi.", "The formation energy is relative to rhombohedral Bi, O₂ molecules, Cl₂ molecules and F₂ molecules.", "The relaxed crystal is itself among the listed phases, one from the Materials Project, and the Materials Project or the COD lists a sample in its space group.", "No moments survive from a start with parallel spins.", "The band gap is indirect, from a point near k = (0, 0.41, 0) to Γ. The least direct gap lies at Γ. Here k is in the reciprocal axes of the conventional cell.", "Its band edges weren't searched for again with spin–orbit coupling, so its gap with that may be too wide.", "Without spin–orbit coupling, a wide gap in r²SCAN of an oxide of Bi is typically within about 10% of the measured edge of absorption."]}, "run_times": {"relaxation_and_ground_state": ["The learned potential PET-MAD, first guess at the structure, which DFT may not use (68 atoms): 21 s on 4 vCPUs (AMD EPYC).", "r²SCAN single point, 2 runs (68 atoms, 10 k-points, spin-polarised): 24 to 40 s each on 16 vCPUs (Intel Xeon).", "r²SCAN single point (68 atoms, 6 k-points): 53 s on 4 vCPUs (Intel Xeon).", "r²SCAN relaxation, 4 runs (68 atoms): from 17 s (6 k-points, 7 steps) to 57 s (32 k-points, 2 steps) on 16 vCPUs, summing to 2.3 min.", "r²SCAN single point with band energies, 2 runs (68 atoms, 10 k-points): 23 s (bands at 21 k-points) and 2.0 min (bands at 57 k-points) on 16 vCPUs.", "r²SCAN+SOC single point with band energies (68 atoms, 6 k-points, bands at 13 k-points): 80 s on 16 vCPUs (AMD EPYC).", "Together these used 2.0 vCPU-hours."]}}